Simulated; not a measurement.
{"formula": "Ce3Pm4YN8", "space_group": "R-3m", "property": "electric field gradients and quadrupole couplings", "method": {"name": "r²SCAN", "program": "our DFT code", "known_error": "In our tests on 74 crystals, none a known magnet or with a U, 83 quadrupole couplings lay typically 10% from the measured ones, but small ones can be far off, and in four salts with nearly degenerate d orbitals Fe's Mössbauer splittings were mostly 1.6 to 3 times too large."}, "notes": ["The gradients are for atoms at rest. Vzz is the tensor's principal value of largest size. A coupling is the size of eQVzz/h, for the isotope's tabulated quadrupole moment Q (Stone, IAEA, INDC(NDS)-0833, 2021). A site's number counts its element's sites in the structure's order.", "Spin–orbit coupling is left out, which can move the gradients at and beside Ce. In our tests it moved some heavy elements' by next to nothing, and Bi's in Bi₂Se₃ by over half.", "The gradients are those of the magnetic state, whose order, uneven filling of the orbitals or slight distortion can give a site a gradient or an asymmetry that the structure's symmetry forbids. Where it makes a site's atoms differ, the largest is given. An NQR line leaves out the hyperfine field of that order, which would split it.", "In our tests on five metals of lanthanides with 4f in the core, each relaxed in both codes, our DFT code's and VASP's gradients at atoms other than the lanthanide and Pt differed by up to a quarter, and small ones and their asymmetries by more.", "Any hyperfine field from the 4f moments of Pm is left out.", "The remaining notes are on the crystal's structure and ground state.", "Pm is calculated as trivalent, with its 4f electrons held in the core, so their moment and levels are left out. Its PAW file is pslibrary's, regenerated with an added f projector that was set by agreement with VASP.", "r²SCAN leaves the 4f electron of trivalent Ce at the Fermi level, which can make an insulator a metal. A partly filled 4f shell has several states in r²SCAN, and a calculation can end in one that is up to 0.1 eV per atom above the lowest.", "r²SCAN can give a metal moments that are too large, or that the real one lacks, and can choose the wrong order."], "caution": "Some of these results are doubtful; see the notes after them.", "values": {"sites": {"Ce": {"Vzz_1e21_V_per_m2": null}, "Pm1": {"Vzz_1e21_V_per_m2": null}, "Pm2": {"Vzz_1e21_V_per_m2": null}, "Y": {"Vzz_1e21_V_per_m2": 1.14, "asymmetry": 0.0}, "N1": {"Vzz_1e21_V_per_m2": 0.13, "asymmetry": 0.0, "Vzz_axis": "along c", "isotope": "14N", "quadrupole_coupling_size_MHz": 0.065, "highest_NQR_line_MHz": 0.049}, "N2": {"Vzz_1e21_V_per_m2": 0.61, "asymmetry": 0.23, "Vzz_axis": "along its bonds to Pm and Y", "isotope": "14N", "quadrupole_coupling_size_MHz": 0.302, "highest_NQR_line_MHz": 0.243}}}, "structure": {"cell": {"a": 7.154, "c": 17.543}, "sites": [["Ce", "9d", 0.5, 0, 0.5], ["Pm", "3a", 0, 0, 0], ["Pm", "9e", 0.5, 0, 0], ["Y", "3b", 0, 0, 0.5], ["N", "6c", 0, 0, 0.2477], ["N", "18h", 0.167, 0.833, 0.0865]], "relaxed_in": "r²SCAN", "starting_structure": "a calculated one from the Alexandria database"}, "ground_state": {"method": "r²SCAN", "program": "our DFT code", "energy_above_hull_meV_per_atom": 6, "magnetic_order_without_the_4f_moments_of_Pm": "antiferromagnetic", "kind_of_order_is_decided_in_this_method": false}, "notes_on_the_results": {"notes": ["In 10²¹ V/m², Vzz comes out as +4.08 (asymmetry 0.05) at Ce. That isn't given as a value, since the f shell may be partly filled, and this calculation can't be relied on for which of its orbitals are filled.", "In 10²¹ V/m², Vzz comes out as −2.76 (asymmetry 0.00) at Pm1 and −2.73 (asymmetry 0.18) at Pm2. That isn't given as a value, since the 4f electrons are frozen as a round shell, which leaves out their own gradient.", "By Löwdin's projections, N1's p orbital along the axis of Vzz holds 1.38 electrons, and the two across it 1.38 each on average; N2's p orbital along the axis of Vzz holds 1.39 electrons, and the two across it 1.39 each on average. These counts move charge from anions to cations, so they compare only between sites with like neighbours, and to about 0.03 electron. In our tests an imbalance of under 0.2 electron followed the gradient poorly.", "At Y, a coarser mesh of k-points may change the gradient by up to a quarter, or by 0.04 × 10²¹ V/m² where it is small.", "The remaining notes are on the crystal's structure and ground state.", "The magnetic order is undecided, since the lowest states are too close to rank with confidence."]}, "run_times": {"this_property": ["Our DFT code, r²SCAN single point with electric field gradients, 2 runs (32 atoms, spin-polarised): 20 s (108 k-points) and 35 s (196 k-points) on 16 vCPUs (AMD EPYC).", "Our DFT code, r²SCAN single point (32 atoms, 512 k-points, spin-polarised): 70 s on 16 vCPUs (AMD EPYC).", "Together these used 33 vCPU-minutes."]}}